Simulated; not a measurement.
{"formula": "C29H33BNO2P", "space_group": "P1", "property": "refractive index and optical absorption", "method": {"name": "r²SCAN+rVV10 by independent particles, moved to HSE06's gap, without excitons, local fields, phonons or spin–orbit coupling", "program": "dft", "known_error": "In our tests on three crystals of molecules or rare-gas atoms the refractive index was 6 to 9% too high, partly because their relaxed cells are denser than the measured ones."}, "notes": ["Local fields, which are strong in a molecule or a molecular ion, would lower the index most along its bonds, and can halve the birefringence, though they hardly changed a carbonate's.", "The onsets rest on HSE06's gap, which is too narrow in such crystals, and leave out excitons, which lower a real edge and so take back much of that error, or reverse it. In our two tests, that gap lay 0.3 and 0.4 eV above the measured edge of absorption.", "Coordinates of k are in the reciprocal axes of the conventional cell.", "The remaining notes are on the crystal's structure and ground state.", "In a crystal of molecules, the gap in r²SCAN+rVV10 was typically 35 to 45% narrower than by G₀W₀ in our tests."], "structure": {"cell": {"a": 7.594, "b": 9.191, "c": 10.246, "alpha": 95.06, "beta": 108.44, "gamma": 110.58}, "sites": [["C", "1a", 0, 0, 0], ["C", "1a", -0.0159, 0.3808, 0.9256], ["C", "1a", 0.0137, -0.0003, 0.6391], ["C", "1a", 0.0303, 0.3827, 0.3045], ["C", "1a", 0.0581, 0.995, 0.1422], ["C", "1a", 0.0525, 0.1588, 0.6849], ["C", "1a", 0.1266, 0.3114, 0.4], ["C", "1a", 0.1339, 0.5412, 0.3042], ["C", "1a", 0.1607, 0.9419, 0.6972], ["C", "1a", 0.2, 0.7233, 0.9911], ["C", "1a", 0.2135, 0.4528, 0.9689], ["C", "1a", 0.2377, 0.2615, 0.7885], ["C", "1a", 0.2799, 0.4329, 0.8429], ["C", "1a", 0.3243, 0.3975, 0.4963], ["C", "1a", 0.3318, 0.6288, 0.3977], ["C", "1a", 0.3471, 0.0441, 0.7997], ["C", "1a", 0.3855, 0.2031, 0.8449], ["C", "1a", 0.4267, 0.5564, 0.4957], ["C", "1a", 0.4382, 0.7984, 0.3976], ["C", "1a", 0.4461, 0.9148, 0.4988], ["C", "1a", 0.5289, 0.0755, 0.4988], ["C", "1a", 0.5251, 0.8458, 0.2978], ["C", "1a", 0.6068, 0.1228, 0.3963], ["C", "1a", 0.6068, 0.0084, 0.2982], ["C", "1a", 0.6573, 0.8236, 0.9599], ["C", "1a", 0.7142, 0.8187, 0.1024], ["C", "1a", 0.7261, 0.5755, 0.6752], ["C", "1a", 0.8002, 0.9136, 0.9088], ["C", "1a", 0.9166, 0.9036, 0.1929], ["H", "1a", 0.0485, 0.1884, 0.4023], ["H", "1a", 0.0588, 0.5992, 0.2319], ["H", "1a", 0.0567, 0.6904, 0.0077], ["H", "1a", 0.1109, 0.07, 0.96], ["H", "1a", 0.1302, 0.8177, 0.6615], ["H", "1a", 0.1704, 0.7173, 0.8791], ["H", "1a", 0.2106, 0.4773, 0.6542], ["H", "1a", 0.214, 0.062, 0.2136], ["H", "1a", 0.2777, 0.3898, 0.0433], ["H", "1a", 0.2942, 0.8466, 0.0478], ["H", "1a", 0.3833, 0.8772, 0.5773], ["H", "1a", 0.3965, 0.3395, 0.5699], ["H", "1a", 0.4451, 0.5005, 0.8839], ["H", "1a", 0.4633, 0.0005, 0.8447], ["H", "1a", 0.5304, 0.2828, 0.9254], ["H", "1a", 0.532, 0.1626, 0.579], ["H", "1a", 0.5012, 0.7569, 0.8883], ["H", "1a", 0.4979, 0.4385, 0.2656], ["H", "1a", 0.6678, 0.2476, 0.3925], ["H", "1a", 0.6678, 0.4907, 0.1447], ["H", "1a", 0.671, 0.0459, 0.2201], ["H", "1a", 0.6504, 0.5251, 0.7457], ["H", "1a", 0.7449, 0.4826, 0.6134], ["H", "1a", 0.7782, 0.6185, 0.3434], ["H", "1a", 0.7552, 0.9156, 0.7976], ["H", "1a", 0.8733, 0.6693, 0.7382], ["H", "1a", 0.8752, 0.3176, 0.2314], ["H", "1a", 0.8682, 0.9203, 0.5595], ["H", "1a", 0.9118, 0.4313, 0.8431], ["H", "1a", 0.9242, 0.2524, 0.8852], ["H", "1a", 0.963, 0.8987, 0.3037], ["H", "1a", 0.9388, 0.2044, 0.6394], ["H", "1a", 0.9438, 0.4012, 0.0166], ["B", "1a", 0.6262, 0.5405, 0.2402], ["P", "1a", 0.5322, 0.6973, 0.1706], ["O", "1a", 0.1835, 0.5013, 0.7381], ["O", "1a", 0.6181, 0.6499, 0.5854], ["N", "1a", 0.303, 0.621, 0.0437]], "relaxed_in": "r²SCAN+rVV10", "starting_structure": "a measured one from the Crystallography Open Database"}, "values": {"refractive_index_at_long_wavelengths": 1.74, "electronic_permittivity": 3.04, "refractive_index_at_589_nm": 1.78, "refractive_index_at_589_nm_by_polarisation": {"at 29° from a": 1.71, "at 42° from c": 1.79, "at 44° from b": 1.85}, "birefringence_at_long_wavelengths": 0.124, "birefringence_at_589_nm": 0.138, "abbe_number": 25, "onset_of_direct_absorption_at_1_per_μm_eV": 4.43, "onset_above_band_gap_eV": 0.04, "onset_of_direct_absorption_at_10_per_μm_eV": 5.19, "direct_absorption_at_589_nm_per_μm": 0, "efficiency_of_an_ideal_solar_cell_0.5_μm_thick_by_direct_absorption_percent": 0.0}, "ground_state": {"method": "r²SCAN+rVV10", "program": "dft", "energy_above_hull_meV_per_atom": 217, "magnetic_order": "none"}, "notes_on_the_results": {"notes": ["Every transition is moved up by 0.85 eV, which makes the least direct gap 4.43 eV, as in HSE06. The band gap in HSE06 is 4.38 eV, and without phonons nothing is absorbed between the two.", "The transition across r²SCAN+rVV10's least direct gap, at a point near k = (0.38, 0.25, −0.06), is weak: its Kane energy 2|p|²/m is 0.11 eV, as a mean over polarisations. The first transition at that point whose mean Kane energy is 1 eV or more lies 1.25 eV higher.", "Some polarisation reaches 1 per μm at 4.43 eV, and at 4.62 eV all of them do, a spread of 0.19 eV. The first polarisation lies at 19° from c and the last nearly perpendicular to the bc plane, 84° apart.", "Up to 11 eV, the mean ε₂, smoothed by 0.1 eV, has a peak of 6.6 at 5.9 eV."]}, "run_times": {"this_property": ["HSE06 single point with band energies (67 atoms, 12 k-points, bands at 7 k-points): 64 s on 32 vCPUs (Intel Xeon).", "r²SCAN+rVV10 single point with independent-particle optics (67 atoms, 36 k-points, 242 bands, k·p interpolation between the k-points): 75 s on 16 vCPUs (AMD EPYC).", "r²SCAN+rVV10 single point with independent-particle optics (67 atoms, 36 k-points, 1 k-point for the optics, 99 empty bands): 1.7 min on 16 vCPUs (Intel Xeon).", "Together these used 81 vCPU-minutes."]}}